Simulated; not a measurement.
{"formula": "C32H28Cl2CuN4O2", "space_group": "P-1", "property": "Bader charges", "method": {"name": "r²SCAN+rVV10, with Bader's analysis of the density", "program": "our DFT code", "known_error": "In our tests on over 100 crystals, our DFT code's and VASP's mean charges of an element differed by 0.01 e in the median, and by about 0.3 e at most, in perchlorates, where our DFT code's match a calculation with all the electrons."}, "notes": ["Sites are numbered by element in the order of the structure's list, and are given only where an element's atoms differ by 0.05 e or more.", "A Bader charge is not an oxidation state: in a salt it's usually smaller, and in an alloy it also counts how the atoms share the space.", "Our own script averages the atoms' charges, and gives any maximum of the density on a bond between two like atoms of a non-metal or metalloid to those atoms.", "The remaining notes are on the crystal's structure and ground state.", "r²SCAN binds monovalent Cu in halides too weakly against divalent Cu and the metal, by 0.3 to 0.5 eV for each Cu atom in our tests against measurement. So it makes the real CuCl, CuBr and CuI unstable, and halides with less Cu too stable.", "Without a U, the gap in r²SCAN+rVV10 of a compound with moments on an open d shell can be several times too narrow.", "r²SCAN+rVV10 can choose the wrong magnetic order, or give one to a crystal that really has none."], "caution": "The crystal's structure or ground state is in some doubt; see the notes after the results.", "values": {"mean_charges_e": {"N": -1.3, "H": 0.07, "Cu": 1.08, "C": 0.19, "O": -1.2, "Cl": -0.65}, "charges_of_unlike_sites_e": {"N1": -1.28, "N2": -1.33, "H1": 0.08, "H2": 0.06, "H3": 0.08, "H4": 0.09, "H5": 0.09, "H6": 0.07, "H7": 0.04, "H8": 0.07, "H9": 0.09, "H10": 0.05, "H11": 0.07, "H12": 0.04, "H13": 0.0, "H14": 0.1, "C1": -0.02, "C2": -0.03, "C3": 1.53, "C4": 0.31, "C5": 0.71, "C6": -0.03, "C7": 0.32, "C8": -0.01, "C9": -0.02, "C10": 0.34, "C11": -0.03, "C12": -0.02, "C13": 0.02, "C14": 0.0, "C15": -0.05, "C16": -0.02}, "mean_basin_volumes_Å3": {"N": 11.3, "H": 6.5, "Cu": 11.0, "C": 10.0, "O": 16.6, "Cl": 32.6}}, "structure": {"cell": {"a": 8.703, "b": 8.943, "c": 9.635, "alpha": 75.11, "beta": 67.39, "gamma": 79.73}, "sites": [["N", "2i", 0.0983, 0.8233, 0.1261], ["N", "2i", 0.2016, 0.5333, 0.9148], ["H", "2i", 0.0586, 0.2451, 0.3524], ["H", "2i", 0.1011, 0.2689, 0.5881], ["H", "2i", 0.1449, 0.5463, 0.7226], ["H", "2i", 0.1882, 0.3522, 0.8197], ["H", "2i", 0.1873, 0.8736, 0.6224], ["H", "2i", 0.2618, 0.5628, 0.3478], ["H", "2i", 0.3532, 0.4704, 0.7069], ["H", "2i", 0.3464, 0.9519, 0.1297], ["H", "2i", 0.393, 0.2492, 0.9485], ["H", "2i", 0.3777, 0.1857, 0.4803], ["H", "2i", 0.3964, 0.9646, 0.3642], ["H", "2i", 0.4232, 0.7554, 0.6369], ["H", "2i", 0.4261, 0.371, 0.4728], ["H", "2i", 0.5009, 0.1587, 0.1625], ["Cu", "1a", 0, 0, 0], ["C", "2i", 0.0062, 0.7829, 0.4041], ["C", "2i", 0.0315, 0.795, 0.5344], ["C", "2i", 0.1194, 0.6725, 0.9444], ["C", "2i", 0.1208, 0.8399, 0.2596], ["C", "2i", 0.1451, 0.692, 0.0856], ["C", "2i", 0.1712, 0.8612, 0.5201], ["C", "2i", 0.2223, 0.4716, 0.7835], ["C", "2i", 0.2334, 0.5492, 0.1385], ["C", "2i", 0.2599, 0.9082, 0.2439], ["C", "2i", 0.2702, 0.4588, 0.0277], ["C", "2i", 0.2858, 0.9159, 0.3754], ["C", "2i", 0.2904, 0.4949, 0.2612], ["C", "2i", 0.3651, 0.3181, 0.0342], ["C", "2i", 0.3848, 0.3518, 0.2714], ["C", "2i", 0.4224, 0.2674, 0.1565], ["C", "2i", 0.4445, 0.2856, 0.4035], ["O", "2i", 0.0381, 0.764, 0.8756], ["Cl", "2i", 0.261, 0.0541, 0.8275]], "relaxed_in": "r²SCAN+rVV10", "starting_structure": "a measured one from the Crystallography Open Database"}, "ground_state": {"method": "r²SCAN+rVV10", "program": "our DFT code", "energy_above_hull_meV_per_atom": 204, "magnetic_order": "ferromagnetic", "kind_of_order_is_decided_in_this_method": false}, "notes_on_the_results": {"notes": ["The remaining notes are on the crystal's structure and ground state.", "The magnetic order is undecided, since the lowest states are too close to rank with confidence. The spins lie 8.7 Å or more apart and hardly couple, so they would be paramagnetic at all but the lowest temperatures."]}, "run_times": {"this_property": ["Our DFT code, r²SCAN+rVV10 single point with Bader charges (69 atoms, 72 k-points, spin-polarised): 2.4 min on 16 vCPUs (AMD EPYC)."]}}